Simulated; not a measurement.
{"formula": "CrOF", "space_group": "Cmcm", "property": "magnetic ground state among collinear orders", "method": {"name": "r²SCAN+U+rVV10 (U = 1 eV on Cr)", "program": "dft", "known_error": "On oxides and halides with a U in our tests, it told rightly whether a magnet has a net moment or is an antiferromagnet in 158 of 184, missed measured ordered moments by 0.3 μB on average, and gave an order to 10 of 11 that really have none. Its competing phases and elements may have used any of our builds. Put on one zero, their energies agreed within 0.13 meV per atom in nine of ten, but about one magnetic run in fifty ended in another state."}, "notes": ["The moments are spins alone, and a site's is that within a sphere whose radius is about 0.4 of its atom's shortest bond.", "In our tests on oxides, the gap in r²SCAN with a U missed measured ones by 0.5 eV on average, and was about as often too wide as too narrow."], "caution": "Some of these results are doubtful; see the notes after them.", "values": {"magnetic_order": "ferromagnetic", "kind_of_order_is_decided_in_this_method": false, "net_moment_μB_per_formula_unit": 3.0, "magnetisation_T": 0.93, "site_moments_μB": {"Cr": 2.44, "F": 0.04}, "list_of_orders": [{"order": "parallel spins", "energy_meV_per_magnetic_atom": 0}, {"order": "spins opposed in none of the Cr–Cr pairs at 2.99 Å, none at 3.88 Å and all at 5.03 Å", "energy_meV_per_magnetic_atom": 0.0}, {"order": "spins opposed in 1/3 of the Cr–Cr pairs at 2.99 Å, none at 3.88 Å and 3/4 at 5.03 Å", "energy_meV_per_magnetic_atom": 7.5}, {"order": "spins opposed in 2/3 of the Cr–Cr pairs at 2.99 Å, none at 3.88 Å and all at 5.03 Å", "energy_meV_per_magnetic_atom": 13.6}, {"order": "spins opposed in 1/3 of the Cr–Cr pairs at 2.99 Å, all at 3.88 Å and none at 5.03 Å", "energy_meV_per_magnetic_atom": 21}]}, "structure": {"cell": {"a": 3.878, "b": 13.027, "c": 2.985}, "sites": [["Cr", "4c", 0, 0.1842, 0.25], ["O", "4c", 0, 0.7143, 0.25], ["F", "4c", 0, 0.9103, 0.25]], "relaxed_in": "r²SCAN+U+rVV10 (U = 1 eV on Cr)", "starting_structure": "a calculated one from the Alexandria database"}, "ground_state": {"method": "r²SCAN+U+rVV10", "program": "dft", "energy_above_hull_meV_per_atom": 72}, "notes_on_the_results": {"notes": ["By their coarse meshes of k-points, the list's energies can be several meV off.", "In a separate calculation of its elastic constants at 0 K, a strain lowered the structure's energy, so it came out mechanically unstable. These values are for it undistorted.", "Another structure of this formula, one from the Materials Project in space group Pmmn, lies 29 meV per atom below the crystal.", "The magnetic order is undecided, since the lowest states are too close to rank with confidence. One of them has opposed spins and no net moment, and the values are for another. The pairs that O bridges at over 140° are Cr–O–Cr at 3.88 Å (157°).", "This is the lowest state found from 11 collinear starts. The list's distances and energies, per Cr, are from rougher runs with fewer k-points, on the structure relaxed from parallel spins. With the full k-points, and relaxed only where that promised a gain, the best other state lies within 0.1 meV per Cr of it. The list leaves out further states, from +13.6 up."]}}